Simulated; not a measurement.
{"formula": "Rb2C6O4Br2·2H2O", "space_group": "P2_1/c", "property": "orbital make-up of the electronic states", "method": {"name": "r²SCAN+rVV10, with Löwdin's projections of the states", "program": "our DFT code", "known_error": "In our tests on 61 crystals, our DFT code and VASP agreed within 0.05 eV on a centre and 1 point on a share nine times in ten, but another choice of orbitals often changes a share by 10 to 60% of itself, and typically moves a centre by 0.1 eV, or by 0.3 for an early metal's d and 0.7 for a metal's p."}, "notes": ["Our DFT code projects the states on free atoms' orbitals, made orthogonal by Löwdin's method, and our own script averages over energy, so counts and shares are approximate.", "A shell's centre is the mean energy of the middle 80% of its filled states, over all its element's atoms, and its marks are the means around their 10% and 90% points. Its count includes its share of the bonds, so a formally empty shell has one too.", "What a shell has below the lowest energy that is counted, as in the 2s bands of N, O and F, is left out, so its count can be short.", "Energies are from the valence-band top, and states are counted down to −12 eV, or −17 for Rb 4p. A shell may have gaps between its marks, so its centre is a mean and needn't be a level. Weight in a distant band can pull a mark far out, and the centre too.", "The shares of the highest filled and the lowest empty state are means over any states that are degenerate with them. Those within 0.3 eV can differ, since a flatter band nearby can outweigh that state.", "The rest of the states lies in shells that aren't named, such as most elements' outer s, or in no orbital, as between the atoms. Most metals' empty p shells aren't projected on, so their neighbours' counts and shares take in part of that weight.", "These states are calculated without spin–orbit coupling, which would split Br 4p and Rb 4p.", "The remaining notes are on the crystal's structure and ground state.", "The gap in r²SCAN+rVV10 is typically 20 to 30% too narrow, by our tests."], "caution": "The crystal's structure or ground state is in some doubt; see the notes after the results.", "structure": {"cell": {"a": 3.899, "b": 9.417, "c": 15.184, "beta": 100.51}, "sites": [["Rb", "4e", 0.1274, 0.1624, 0.2989], ["H", "4e", 0.4936, 0.0715, 0.7547], ["H", "4e", 0.4042, 0.1436, 0.6615], ["C", "4e", 0.3748, 0.643, 0.4956], ["C", "4e", 0.3737, 0.5667, 0.5744], ["C", "4e", 0.4899, 0.5877, 0.4202], ["O", "4e", 0.2721, 0.6147, 0.6423], ["O", "4e", 0.344, 0.0629, 0.6954], ["O", "4e", 0.4904, 0.6524, 0.3487], ["Br", "4e", 0.2231, 0.6649, 0.9915]], "relaxed_in": "r²SCAN+rVV10", "starting_structure": "a measured one from the Crystallography Open Database"}, "values": {"filled_shells": {"Rb 4p": {"electrons_per_atom": 6.0, "centre_eV": -9.65, "lower_mark_eV": -10.0, "upper_mark_eV": -9.1}, "H 1s": {"electrons_per_atom": 0.4, "centre_eV": -7.68, "lower_mark_eV": -8.8, "upper_mark_eV": -4.7}, "C 2p": {"electrons_per_atom": 2.2, "centre_eV": -5.66, "lower_mark_eV": -9.6, "upper_mark_eV": -0.8}, "O 2p": {"electrons_per_atom": 4.8, "centre_eV": -4.06, "lower_mark_eV": -7.9, "upper_mark_eV": -1.2}, "Br 4p": {"electrons_per_atom": 5.0, "centre_eV": -2.87, "lower_mark_eV": -5.8, "upper_mark_eV": -1.1}}, "shares_within_0.3_eV_of_the_valence_band_top_percent": {"C 2p": 50, "Br 4p": 24, "O 2p": 24, "the rest": 2}, "shares_within_0.3_eV_of_the_conduction_band_bottom_percent": {"C 2p": 52, "O 2p": 44, "the rest": 3}, "shares_of_the_highest_filled_state_percent": {"C 2p": 49, "Br 4p": 28, "O 2p": 22, "the rest": 2}, "shares_of_the_lowest_empty_state_percent": {"C 2p": 53, "O 2p": 44, "the rest": 3}}, "ground_state": {"method": "r²SCAN+rVV10", "program": "our DFT code", "energy_above_hull_meV_per_atom": 250, "magnetic_order": "none"}, "notes_on_the_results": {"notes": ["The highest energy at which Rb 4p holds most of the states is −9.35 eV, and the next band begins 0.65 eV above that.", "The remaining notes are on the crystal's structure and ground state.", "Its volume ends 5% smaller than in the measured structure from which it began."]}, "run_times": {"this_property": ["Our DFT code, r²SCAN+rVV10 single point with density of states (40 atoms, 63 k-points, 336-point k-mesh for the density of states): 91 s on 16 vCPUs (AMD EPYC)."]}}